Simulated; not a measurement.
{"formula": "RbNpF5", "space_group": "C2/c", "property": "effective masses", "method": {"name": "r²SCAN without spin–orbit coupling or phonons, as the bare bands' conductivity masses, averaged over each edge's carriers at 300 K", "program": "The DFT code and BoltzTraP2 26.3.1"}, "notes": ["A carrier's mass is the harmonic mean over directions.", "The distance to the next band is the least at one k-point, among the states within 0.1 eV of the edge.", "The moments are held in their order, which a real crystal may have lost at 300 K. Another order, even of nearly the same energy, can halve or double a heavy mass.", "Values are capped at 50 mₑ. A heavier mass is only rough, and the interpolation's noise can make it far too light.", "In reality an actinide's 5f bands are much changed by spin–orbit coupling and by correlation, which are left out, so the figures for any edge that is made of them are only a rough guide.", "Coordinates of k are in the reciprocal axes of the conventional cell.", "The remaining notes are on the crystal's structure and ground state.", "A partly filled 5f shell has several states in r²SCAN, and a calculation can end in one that is up to 0.1 eV per atom above the lowest, with another gap and another ranking of the magnetic orders.", "The ground state's moments on neptunium are the spins alone, without the orbital moments that spin–orbit coupling brings. The real moments on neptunium, and their order, may be quite different, or they may vanish.", "r²SCAN puts the filled 5f levels of neptunium too high and the empty ones too low, so the real gap may be much wider than r²SCAN's, as it was by 1.5 to 2 eV in our tests of three dioxides.", "r²SCAN can choose the wrong magnetic order, or give one to a crystal that really has none."], "caution": "Some of these results are doubtful; see the notes after them.", "values": {"electron_mass_mₑ": "over 50", "electron_masses_by_direction_mₑ": {"at 5° from c": "over 50", "across that direction": "over 50"}, "electron_density_of_states_mass_mₑ": 38, "effective_density_of_conduction_states_at_300_K_per_cm3": 6e+21, "conduction_bottom_at": "zone-boundary point k = (1, 0, 0)", "distance_to_the_next_conduction_band_of_its_spin_eV": 0.06, "hole_mass_mₑ": "over 50", "hole_masses_by_direction_mₑ": {"along b": "over 50", "along a": "over 50", "normal to the ab plane": "over 50"}, "hole_density_of_states_mass_mₑ": 36, "effective_density_of_valence_states_at_300_K_per_cm3": 5.5e+21, "valence_top_at": "zone-boundary point k = (1, 0, 0)", "distance_to_the_next_valence_band_of_its_spin_eV": 0.19}, "structure": {"cell": {"a": 10.699, "b": 7.79, "c": 9.022, "beta": 114.74}, "sites": [["Rb", "4e", 0, 0.4747, 0.25], ["Np", "4a", 0, 0, 0], ["F", "4e", 0, 0.0444, 0.25], ["F", "8f", 0.0059, 0.2735, 0.9795], ["F", "8f", 0.217, 0.0089, 0.6087]], "relaxed_in": "r²SCAN", "starting_structure": "a calculated one from the Alexandria database"}, "ground_state": {"method": "r²SCAN", "program": "dft", "energy_above_hull_meV_per_atom": 72, "magnetic_order": "antiferromagnetic"}, "notes_on_the_results": {"notes": ["Electrons, whose edge lies at the zone-boundary point k = (1, 0, 0): 5400 mₑ at 5° from c and 31000 across that direction, with a harmonic mean of 12000. Their density-of-states mass, with all bands and valleys, is 38.5 mₑ. At the edge's own wavevector, the next band of its spin lies 0.06 eV higher. Among the states within 0.1 eV of the edge, that vertical distance is no smaller.", "Holes, whose edge lies at the zone-boundary point k = (1, 0, 0): 7500 mₑ along b, 79000 along a and over 100000 normal to the ab plane, with a harmonic mean of 20000. Their density-of-states mass, with all bands and valleys, is 36.3 mₑ. At the edge's own wavevector, the next band of its spin lies 0.19 eV lower. Among the states within 0.1 eV of the edge, that vertical distance is no smaller.", "The gap of these bands, 1.94 eV, is well under HSE06's, 4.11, so their edges may be other states than the real ones, or have other shapes."], "on_the_method": {"known_error": "We have no test on magnets or on bands as narrow as its electrons' and holes', whose masses depend strongly on the functional, and whose real carriers often hop as small polarons."}}, "run_times": {"this_property": ["r²SCAN single point with band energies, 4 runs (14 atoms, 128 k-points, spin-polarised): from 52 s (bands at 36 k-points) to 2.9 min (bands at 320 k-points) on 16 vCPUs, summing to 6.7 min.", "BoltzTraP2, band interpolation and Boltzmann transport (14 atoms, 16 bands, 92 irreducible k-points): 4 s on 4 vCPUs (AMD EPYC).", "Together these used 1.8 vCPU-hours."]}}